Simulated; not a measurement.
{"formula": "AgSbS2", "space_group": "C2/c", "property": "band gap", "method": {"name": "HSE06, without phonons or spin–orbit coupling, but for the values that name the coupling", "program": "dft", "known_error": "In our tests on 80 compounds of Cu or Ag, HSE06 missed the measured gap by 0.35 eV on average, and was usually too narrow."}, "notes": ["HSE06's band edges were sought on its k-mesh, at points where the ground state's bands lie at or near their edges, and where its own levels pointed to a narrower gap. So a place that symmetry doesn't fix is usually taken from those bands, and is only rough.", "The change that spin–orbit coupling makes to the gap is from HSE06 made self-consistent with it.", "Coordinates of k are in the reciprocal axes of the conventional cell."], "caution": "The crystal's structure or ground state is in some doubt; see the notes after the results.", "structure": {"cell": {"a": 12.797, "b": 4.626, "c": 13.273, "beta": 98.65}, "sites": [["Ag", "4a", 0, 0, 0], ["Ag", "4e", 0, 0.4914, 0.25], ["Sb", "8f", 0.2452, 0.0246, 0.8723], ["S", "8f", 0.1088, 0.3074, 0.4142], ["S", "8f", 0.1439, 0.1524, 0.699]], "relaxed_in": "r²SCAN", "starting_structure": "a calculated one from the Materials Project"}, "values": {"band_gap_eV": 2.12, "gap_type": "indirect", "valence_top_at": "near k = (0.03, 0.32, 0)", "conduction_bottom_at": "near k = (0.37, 0, 0.12)", "least_direct_gap_eV": 2.28, "least_direct_gap_at": "Γ", "band_gap_with_spin_orbit_eV": 2.09, "least_direct_gap_with_spin_orbit_eV": 2.25}, "measured": ["Measured: band gap 1.7 eV (miargyrite)."], "ground_state": {"method": "r²SCAN", "program": "dft", "energy_above_hull_meV_per_atom": 0, "band_gap_eV": 1.6, "band_gap_with_spin_orbit_eV": 1.57, "magnetic_order": "none"}, "notes_on_the_results": {"notes": ["The remaining notes are on the crystal's structure and ground state.", "The crystal's relaxation began in space group Cc with 16 atoms in the primitive cell, and ended within 0.03 Å of the higher symmetry of space group C2/c.", "Learned potentials relaxed some other structures of this formula and put them higher, and DFT didn't calculate them, so one may still be lower."]}, "run_times": {"this_property": ["HSE06 single point with band energies, 2 runs (16 atoms): 34 s (12 k-points, bands at 2 k-points) and 58 s (30 k-points, bands at 4 k-points) on 16 vCPUs (AMD EPYC).", "HSE06+SOC single point with band energies (16 atoms, 12 k-points, bands at 2 k-points): 2.3 min on 32 vCPUs (AMD EPYC).", "Together these used 99 vCPU-minutes."]}}